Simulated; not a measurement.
{"formula": "AgMgAsO4", "space_group": "I-4", "property": "electronic permittivity and Born charges", "method": {"name": "HSE06 perturbation theory, with the ions held, on the structure from r²SCAN", "program": "dft", "known_error": "In our tests of HSE06 on 19 crystals without moments, the electronic permittivity was typically 2% from the measured one, and at worst 35% too low."}, "notes": ["The indices and the reflectance, at normal incidence, hold well below the gap and above the vibrations, and the polarisability is by Clausius and Mossotti's relation. A single permittivity is a mean over directions, and the single index and the reflectance follow from the mean electronic permittivity. The principal indices are listed lowest first, and the birefringence is their spread.", "Tensors have x along a and y in the plane of a and b, and a Born tensor is that of the atom at its site's listed position, with a row for each direction of the field.", "The structure's stability wasn't tested in HSE06.", "The remaining notes are on the crystal's structure and ground state.", "r²SCAN puts Cu's and Ag's filled d levels too high, so such a compound's gap is typically 0.8 to 1.5 eV too narrow, and can close."], "values": {"electronic_permittivity": 2.71, "refractive_index": 1.65, "principal_refractive_indices": [1.644, 1.644, 1.651], "birefringence": 0.007, "reflectance_below_the_gap": 0.06, "electronic_polarisability_Å3_per_formula_unit": 9.39, "electronic_permittivity_tensor": [[2.7, 0, 0], [0, 2.7, 0], [0, 0, 2.73]], "born_charges_e": [{"site": "Ag", "mean": 1.27, "tensor": [[1.32, 0.18, 0], [-0.18, 1.32, 0], [0, 0, 1.17]]}, {"site": "Mg", "mean": 2.05, "tensor": [[2.08, -0.23, 0], [0.23, 2.08, 0], [0, 0, 1.98]]}, {"site": "As", "mean": 3.27, "tensor": [[3.13, -0.22, 0], [0.22, 3.13, 0], [0, 0, 3.54]]}, {"site": "O", "mean": -1.65, "tensor": [[-1.51, 0.09, -0.4], [-0.05, -1.75, 0.45], [-0.35, 0.43, -1.67]]}]}, "structure": {"cell": {"a": 5.25, "c": 7.857}, "sites": [["Ag", "2a", 0, 0, 0], ["Mg", "2b", 0, 0, 0.5], ["As", "2c", 0, 0.5, 0.25], ["O", "8g", 0.1494, 0.2806, 0.3713]], "relaxed_in": "r²SCAN", "starting_structure": "a calculated one from the Alexandria database"}, "ground_state": {"method": "r²SCAN", "program": "dft", "energy_above_hull_meV_per_atom": 55, "magnetic_order": "none"}, "run_times": {"this_property": ["HSE06 single point (7 atoms, 4×4×4 k-mesh): 12 s on 16 vCPUs (AMD EPYC).", "HSE06 DFPT permittivity and Born charges with their ground state (7 atoms, 4×4×4 k-mesh, further k-points of its own for the field's response): 30 s on 16 vCPUs (AMD EPYC).", "Together these used 11 vCPU-minutes."]}}